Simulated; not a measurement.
{"series": "on α-cristobalite SiO₂(101) with 4.9 single silanols per nm²: first HfCl₄ binds at O–H and loses Cl as HCl; and in this step H₂O replaces the grafted group's Cl with OH, releasing HCl, with or without a helper, whose own adsorption counts in energies from the gas", "what_changes": "the helping molecule", "about": "These values are gathered from the members' own records, and the series may have further members that aren't given here. A pair of members is compared in the methods that have both. The methods disagree on it if two put it in opposite orders, each by more than any stated margin, and it's otherwise too close to tell if one is within that margin. Signs are counted likewise. A percentage is null where the mean size is within the margin. Agreement between methods doesn't show that they're right.", "quantities": [{"quantity": "the barrier from the lowest earlier minimum on the surface to the saddle, in eV", "methods_and_checks": ["Plane-wave PAW DFT on slabs in the DFT code, with no zero-point terms. A learned potential proposed the structures, r²SCAN+rVV10 converged them, and any other method is a single point on those. This sort of step missed our check against measurements. Against 4 measured apparent activation energies, of silanes with silica's OH and of water with Al–CH₃, with zero-point terms added, r²SCAN+rVV10 was off by 0.27 eV on average (31% of their mean size), and too low in 2. On the same structures the error was 0.26 eV (30%) in HSE06-D3(BJ), 0.28 eV (33%) in rev-vdW-DF2, 0.48 eV (56%) in RPBE. Of 5 differences over 0.3 eV between those cases, r²SCAN+rVV10 had the right sign in 3, and was off by 0.45 eV (55%) on average. One reference was measured in supercritical CO₂, and one is our slope through two measured rates. No barrier of a metal precursor, or on a nitride, was checked. As a rough test of energies, one molecule's ligand exchanges in r²SCAN+rVV10 released this share of a whole cycle's measured heat, which includes the film's condensation: 72% for Al₂O₃. RPBE has no dispersion term, so can put a state that dispersion binds, as it does a large adsorbed molecule, far too high. The methods' agreement is therefore also counted without it."], "members": [{"member": "none", "r²SCAN+rVV10": 1.03, "HSE06-D3(BJ)": 1.05, "rev-vdW-DF2": 0.95, "RPBE": 0.87, "ωB97M-V": 1.04}, {"member": "one H₂O from the gas, which passes the proton on", "note": "Its own record lists a doubt. Its saddle is very loose, or another motion's.", "r²SCAN+rVV10": 1.37, "HSE06-D3(BJ)": 1.38, "rev-vdW-DF2": 1.25, "RPBE": 1.05, "ωB97M-V": 1.51}], "agreement": {"margin": 0.03, "all methods but RPBE": {"on_each_member's_sign": {"agree": 2, "disagree": 0}, "on_each_pair's_order": {"agree": 1, "disagree": 0}}, "all methods": {"on_each_member's_sign": {"agree": 2, "disagree": 0}, "on_each_pair's_order": {"agree": 1, "disagree": 0}}, "HSE06-D3(BJ) against r²SCAN+rVV10": {"on_each_member's_sign": {"agree": 2, "disagree": 0}, "on_each_pair's_order": {"agree": 1, "disagree": 0}, "mean_difference": 0.015, "mean_absolute_difference_as_percent_of_the_mean_size": 1.2, "mean_absolute_difference_in_changes_between_members_as_percent_of_their_mean_size": 2.9}, "rev-vdW-DF2 against r²SCAN+rVV10": {"on_each_member's_sign": {"agree": 2, "disagree": 0}, "on_each_pair's_order": {"agree": 1, "disagree": 0}, "mean_difference": -0.1, "mean_absolute_difference_as_percent_of_the_mean_size": 8.3, "mean_absolute_difference_in_changes_between_members_as_percent_of_their_mean_size": 11.8}, "ωB97M-V against r²SCAN+rVV10": {"on_each_member's_sign": {"agree": 2, "disagree": 0}, "on_each_pair's_order": {"agree": 1, "disagree": 0}, "mean_difference": 0.075, "mean_absolute_difference_as_percent_of_the_mean_size": 6.2, "mean_absolute_difference_in_changes_between_members_as_percent_of_their_mean_size": 38.2}, "RPBE against r²SCAN+rVV10": {"on_each_member's_sign": {"agree": 2, "disagree": 0}, "on_each_pair's_order": {"agree": 1, "disagree": 0}, "mean_difference": -0.24, "mean_absolute_difference_as_percent_of_the_mean_size": 20.0, "mean_absolute_difference_in_changes_between_members_as_percent_of_their_mean_size": 47.1}}}, {"quantity": "the largest rise on the whole way from the reactants to the products, any desorption included, in eV", "methods_and_checks": ["Plane-wave PAW DFT on slabs in the DFT code, with no zero-point terms. A learned potential proposed the structures, r²SCAN+rVV10 converged them, and any other method is a single point on those. This sort of step missed our check against measurements. Against 4 measured apparent activation energies, of silanes with silica's OH and of water with Al–CH₃, with zero-point terms added, r²SCAN+rVV10 was off by 0.27 eV on average (31% of their mean size), and too low in 2. On the same structures the error was 0.26 eV (30%) in HSE06-D3(BJ), 0.28 eV (33%) in rev-vdW-DF2, 0.48 eV (56%) in RPBE. Of 5 differences over 0.3 eV between those cases, r²SCAN+rVV10 had the right sign in 3, and was off by 0.45 eV (55%) on average. One reference was measured in supercritical CO₂, and one is our slope through two measured rates. No barrier of a metal precursor, or on a nitride, was checked. As a rough test of energies, one molecule's ligand exchanges in r²SCAN+rVV10 released this share of a whole cycle's measured heat, which includes the film's condensation: 72% for Al₂O₃. RPBE has no dispersion term, so can put a state that dispersion binds, as it does a large adsorbed molecule, far too high. The methods' agreement is therefore also counted without it."], "members": [{"member": "none", "r²SCAN+rVV10": 1.33, "HSE06-D3(BJ)": 1.28, "rev-vdW-DF2": 1.16, "RPBE": 0.88, "ωB97M-V": 1.3}, {"member": "one H₂O from the gas, which passes the proton on", "note": "Its own record lists a doubt.", "r²SCAN+rVV10": 2.16, "HSE06-D3(BJ)": 2.07, "rev-vdW-DF2": 1.93, "RPBE": 1.09, "ωB97M-V": 2.06}], "agreement": {"margin": 0.03, "all methods but RPBE": {"on_each_member's_sign": {"agree": 2, "disagree": 0}, "on_each_pair's_order": {"agree": 1, "disagree": 0}}, "all methods": {"on_each_member's_sign": {"agree": 2, "disagree": 0}, "on_each_pair's_order": {"agree": 1, "disagree": 0}}, "HSE06-D3(BJ) against r²SCAN+rVV10": {"on_each_member's_sign": {"agree": 2, "disagree": 0}, "on_each_pair's_order": {"agree": 1, "disagree": 0}, "mean_difference": -0.07, "mean_absolute_difference_as_percent_of_the_mean_size": 4.0, "mean_absolute_difference_in_changes_between_members_as_percent_of_their_mean_size": 4.8}, "rev-vdW-DF2 against r²SCAN+rVV10": {"on_each_member's_sign": {"agree": 2, "disagree": 0}, "on_each_pair's_order": {"agree": 1, "disagree": 0}, "mean_difference": -0.2, "mean_absolute_difference_as_percent_of_the_mean_size": 11.5, "mean_absolute_difference_in_changes_between_members_as_percent_of_their_mean_size": 7.2}, "ωB97M-V against r²SCAN+rVV10": {"on_each_member's_sign": {"agree": 2, "disagree": 0}, "on_each_pair's_order": {"agree": 1, "disagree": 0}, "mean_difference": -0.065, "mean_absolute_difference_as_percent_of_the_mean_size": 3.7, "mean_absolute_difference_in_changes_between_members_as_percent_of_their_mean_size": 8.4}, "RPBE against r²SCAN+rVV10": {"on_each_member's_sign": {"agree": 2, "disagree": 0}, "on_each_pair's_order": {"agree": 1, "disagree": 0}, "mean_difference": -0.76, "mean_absolute_difference_as_percent_of_the_mean_size": 43.6, "mean_absolute_difference_in_changes_between_members_as_percent_of_their_mean_size": 74.7}}}, {"quantity": "the saddle's energy from the gas, in eV", "methods_and_checks": ["Plane-wave PAW DFT on slabs in the DFT code, with no zero-point terms. A learned potential proposed the structures, r²SCAN+rVV10 converged them, and any other method is a single point on those. This sort of step missed our check against measurements. Against 4 measured apparent activation energies, of silanes with silica's OH and of water with Al–CH₃, with zero-point terms added, r²SCAN+rVV10 was off by 0.27 eV on average (31% of their mean size), and too low in 2. On the same structures the error was 0.26 eV (30%) in HSE06-D3(BJ), 0.28 eV (33%) in rev-vdW-DF2, 0.48 eV (56%) in RPBE. Of 5 differences over 0.3 eV between those cases, r²SCAN+rVV10 had the right sign in 3, and was off by 0.45 eV (55%) on average. One reference was measured in supercritical CO₂, and one is our slope through two measured rates. No barrier of a metal precursor, or on a nitride, was checked. As a rough test of energies, one molecule's ligand exchanges in r²SCAN+rVV10 released this share of a whole cycle's measured heat, which includes the film's condensation: 72% for Al₂O₃. RPBE has no dispersion term, so can put a state that dispersion binds, as it does a large adsorbed molecule, far too high. The methods' agreement is therefore also counted without it."], "members": [{"member": "none", "r²SCAN+rVV10": -0.01, "HSE06-D3(BJ)": 0.1, "rev-vdW-DF2": 0.02, "RPBE": 0.36, "ωB97M-V": 0.02}, {"member": "one H₂O from the gas, which passes the proton on", "note": "Its own record lists a doubt. Its saddle is very loose, or another motion's.", "r²SCAN+rVV10": -0.56, "HSE06-D3(BJ)": -0.4, "rev-vdW-DF2": -0.47, "RPBE": 0.19, "ωB97M-V": -0.31}], "agreement": {"margin": 0.03, "all methods but RPBE": {"on_each_member's_sign": {"agree": 1, "disagree": 0, "too_close_to_tell": 1}, "on_each_pair's_order": {"agree": 1, "disagree": 0}}, "all methods": {"on_each_member's_sign": {"agree": 0, "disagree": 1, "too_close_to_tell": 1}, "on_each_pair's_order": {"agree": 1, "disagree": 0}}, "HSE06-D3(BJ) against r²SCAN+rVV10": {"on_each_member's_sign": {"agree": 1, "disagree": 0, "too_close_to_tell": 1}, "on_each_pair's_order": {"agree": 1, "disagree": 0}, "mean_difference": 0.135, "mean_absolute_difference_as_percent_of_the_mean_size": 47.4, "mean_absolute_difference_in_changes_between_members_as_percent_of_their_mean_size": 9.1}, "rev-vdW-DF2 against r²SCAN+rVV10": {"on_each_member's_sign": {"agree": 1, "disagree": 0, "too_close_to_tell": 1}, "on_each_pair's_order": {"agree": 1, "disagree": 0}, "mean_difference": 0.06, "mean_absolute_difference_as_percent_of_the_mean_size": 21.1, "mean_absolute_difference_in_changes_between_members_as_percent_of_their_mean_size": 10.9}, "ωB97M-V against r²SCAN+rVV10": {"on_each_member's_sign": {"agree": 1, "disagree": 0, "too_close_to_tell": 1}, "on_each_pair's_order": {"agree": 1, "disagree": 0}, "mean_difference": 0.14, "mean_absolute_difference_as_percent_of_the_mean_size": 49.1, "mean_absolute_difference_in_changes_between_members_as_percent_of_their_mean_size": 40.0}, "RPBE against r²SCAN+rVV10": {"on_each_member's_sign": {"agree": 0, "disagree": 1, "too_close_to_tell": 1}, "on_each_pair's_order": {"agree": 1, "disagree": 0}, "mean_difference": 0.56, "mean_absolute_difference_as_percent_of_the_mean_size": 196.5, "mean_absolute_difference_in_changes_between_members_as_percent_of_their_mean_size": 69.1}}}, {"quantity": "the adsorption energy, in eV", "methods_and_checks": ["Plane-wave PAW DFT on slabs in the DFT code, with no zero-point terms. A learned potential proposed the structures, r²SCAN+rVV10 converged them, and any other method is a single point on those. This sort of step missed our check against measurements. Against 4 measured apparent activation energies, of silanes with silica's OH and of water with Al–CH₃, with zero-point terms added, r²SCAN+rVV10 was off by 0.27 eV on average (31% of their mean size), and too low in 2. On the same structures the error was 0.26 eV (30%) in HSE06-D3(BJ), 0.28 eV (33%) in rev-vdW-DF2, 0.48 eV (56%) in RPBE. Of 5 differences over 0.3 eV between those cases, r²SCAN+rVV10 had the right sign in 3, and was off by 0.45 eV (55%) on average. One reference was measured in supercritical CO₂, and one is our slope through two measured rates. No barrier of a metal precursor, or on a nitride, was checked. As a rough test of energies, one molecule's ligand exchanges in r²SCAN+rVV10 released this share of a whole cycle's measured heat, which includes the film's condensation: 72% for Al₂O₃. RPBE has no dispersion term, so can put a state that dispersion binds, as it does a large adsorbed molecule, far too high. The methods' agreement is therefore also counted without it."], "members": [{"member": "none", "r²SCAN+rVV10": -1.04, "HSE06-D3(BJ)": -0.95, "rev-vdW-DF2": -0.92, "RPBE": -0.51, "ωB97M-V": -1.01}, {"member": "one H₂O from the gas, which passes the proton on", "note": "Its own record lists a doubt.", "r²SCAN+rVV10": -1.93, "HSE06-D3(BJ)": -1.77, "rev-vdW-DF2": -1.72, "RPBE": -0.86, "ωB97M-V": -1.82}], "agreement": {"margin": 0.03, "all methods but RPBE": {"on_each_member's_sign": {"agree": 2, "disagree": 0}, "on_each_pair's_order": {"agree": 1, "disagree": 0}}, "all methods": {"on_each_member's_sign": {"agree": 2, "disagree": 0}, "on_each_pair's_order": {"agree": 1, "disagree": 0}}, "HSE06-D3(BJ) against r²SCAN+rVV10": {"on_each_member's_sign": {"agree": 2, "disagree": 0}, "on_each_pair's_order": {"agree": 1, "disagree": 0}, "mean_difference": 0.125, "mean_absolute_difference_as_percent_of_the_mean_size": 8.4, "mean_absolute_difference_in_changes_between_members_as_percent_of_their_mean_size": 7.9}, "rev-vdW-DF2 against r²SCAN+rVV10": {"on_each_member's_sign": {"agree": 2, "disagree": 0}, "on_each_pair's_order": {"agree": 1, "disagree": 0}, "mean_difference": 0.165, "mean_absolute_difference_as_percent_of_the_mean_size": 11.1, "mean_absolute_difference_in_changes_between_members_as_percent_of_their_mean_size": 10.1}, "ωB97M-V against r²SCAN+rVV10": {"on_each_member's_sign": {"agree": 2, "disagree": 0}, "on_each_pair's_order": {"agree": 1, "disagree": 0}, "mean_difference": 0.07, "mean_absolute_difference_as_percent_of_the_mean_size": 4.7, "mean_absolute_difference_in_changes_between_members_as_percent_of_their_mean_size": 9.0}, "RPBE against r²SCAN+rVV10": {"on_each_member's_sign": {"agree": 2, "disagree": 0}, "on_each_pair's_order": {"agree": 1, "disagree": 0}, "mean_difference": 0.8, "mean_absolute_difference_as_percent_of_the_mean_size": 53.9, "mean_absolute_difference_in_changes_between_members_as_percent_of_their_mean_size": 60.7}}}, {"quantity": "the reaction energy, in eV", "methods_and_checks": ["Plane-wave PAW DFT on slabs in the DFT code, with no zero-point terms. A learned potential proposed the structures, r²SCAN+rVV10 converged them, and any other method is a single point on those. This sort of step missed our check against measurements. Against 4 measured apparent activation energies, of silanes with silica's OH and of water with Al–CH₃, with zero-point terms added, r²SCAN+rVV10 was off by 0.27 eV on average (31% of their mean size), and too low in 2. On the same structures the error was 0.26 eV (30%) in HSE06-D3(BJ), 0.28 eV (33%) in rev-vdW-DF2, 0.48 eV (56%) in RPBE. Of 5 differences over 0.3 eV between those cases, r²SCAN+rVV10 had the right sign in 3, and was off by 0.45 eV (55%) on average. One reference was measured in supercritical CO₂, and one is our slope through two measured rates. No barrier of a metal precursor, or on a nitride, was checked. As a rough test of energies, one molecule's ligand exchanges in r²SCAN+rVV10 released this share of a whole cycle's measured heat, which includes the film's condensation: 72% for Al₂O₃. RPBE has no dispersion term, so can put a state that dispersion binds, as it does a large adsorbed molecule, far too high. The methods' agreement is therefore also counted without it."], "members": [{"member": "none", "r²SCAN+rVV10": 0.22, "HSE06-D3(BJ)": 0.26, "rev-vdW-DF2": 0.19, "RPBE": 0.14, "ωB97M-V": 0.24}, {"member": "one H₂O from the gas, which passes the proton on", "note": "Its own record lists a doubt.", "r²SCAN+rVV10": 0.23, "HSE06-D3(BJ)": 0.3, "rev-vdW-DF2": 0.21, "RPBE": 0.23, "ωB97M-V": 0.24}], "agreement": {"margin": 0.03, "all methods but RPBE": {"on_each_member's_sign": {"agree": 2, "disagree": 0}, "on_each_pair's_order": {"agree": 0, "disagree": 0, "too_close_to_tell": 1}}, "all methods": {"on_each_member's_sign": {"agree": 2, "disagree": 0}, "on_each_pair's_order": {"agree": 0, "disagree": 0, "too_close_to_tell": 1}}, "HSE06-D3(BJ) against r²SCAN+rVV10": {"on_each_member's_sign": {"agree": 2, "disagree": 0}, "on_each_pair's_order": {"agree": 0, "disagree": 0, "too_close_to_tell": 1}, "mean_difference": 0.055, "mean_absolute_difference_as_percent_of_the_mean_size": 24.4, "mean_absolute_difference_in_changes_between_members_as_percent_of_their_mean_size": null}, "rev-vdW-DF2 against r²SCAN+rVV10": {"on_each_member's_sign": {"agree": 2, "disagree": 0}, "on_each_pair's_order": {"agree": 0, "disagree": 0, "too_close_to_tell": 1}, "mean_difference": -0.025, "mean_absolute_difference_as_percent_of_the_mean_size": 11.1, "mean_absolute_difference_in_changes_between_members_as_percent_of_their_mean_size": null}, "ωB97M-V against r²SCAN+rVV10": {"on_each_member's_sign": {"agree": 2, "disagree": 0}, "on_each_pair's_order": {"agree": 0, "disagree": 0, "too_close_to_tell": 1}, "mean_difference": 0.015, "mean_absolute_difference_as_percent_of_the_mean_size": 6.7, "mean_absolute_difference_in_changes_between_members_as_percent_of_their_mean_size": null}, "RPBE against r²SCAN+rVV10": {"on_each_member's_sign": {"agree": 2, "disagree": 0}, "on_each_pair's_order": {"agree": 0, "disagree": 0, "too_close_to_tell": 1}, "mean_difference": -0.04, "mean_absolute_difference_as_percent_of_the_mean_size": 17.8, "mean_absolute_difference_in_changes_between_members_as_percent_of_their_mean_size": null}}}]}